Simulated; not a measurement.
{"material": "amorphous Al₇₃Ti₂₂La₅ oxide", "family": "optical oxide films and glasses", "design": {"base": "Al", "second": "Ti", "second_percent": 22, "third": "La", "third_percent": 5, "fourth": null, "fourth_percent": 0}, "nominal_atomic_percent": {"Al": 27.97, "La": 1.92, "O": 61.69, "Ti": 8.43}, "method": "One cell of this glass, which learned potentials quenched from the melt and DFT then relaxed. One cell's values scatter about the glass's. Springs kept the hot anions from pairing. So fast a quench leaves more disorder than a real glass has, and the composition may really crystallise or unmix. VASP then calculated the cells in r²SCAN+rVV10 at one k-point, without spin. A cell counts as relaxed if no force is over 0.15 eV/Å. A learned potential proposes how the ions follow a strain or a field, and directions in which it slides are pinned. That can leave one cell's modulus a fifth too high. The moduli are Voigt's averages, an upper bound. Neighbours are counted within 1.32 times the cation's usual distance to its three nearest anions, and their means are over the cations. The mean bond length averages each kind of bond's median. The formation energy is from the elements' crystals and molecules, whose runs had their own cutoff and k-meshes, with no correction. The electrons' responses are plain r²SCAN's. The spectrum is of independent electrons on a finer mesh, with the empty bands raised by HSE06's shift. Tauc's line is fitted where α is 30,000 to 200,000 per cm, and no gap is given where it ends well below the cells' lowest transitions. The index is at 633 nm, from ε∞ in a finite field, with that spectrum's dispersion.", "check_against_measurements": {"summary": "Against measurements on dense films and bulk glasses of oxides and oxynitrides, this method's mean error, and its root-mean-square error in a change, were: density 1% low and 5% (45 cases); Young's modulus 18% low and 21% (29 cases); index 1% high and 3% (34 cases); dielectric constant κ 3% low and 37% (76 cases); Tauc gap 13% low and 23% (31 cases, and 1 with no value). Over amorphous materials of all sorts, they were 1% high and 2% for 50 bond lengths, and 1% high and 13% for 53 coordination numbers. No formation energy or thermal conductivity was compared.", "properties": {"density": {"bar": "met", "least_change_taken_as_resolved": "12%"}, "Young's modulus": {"bar": "missed, with an error in a change of 21% (23% among films), against a bar of 11% and 64% for predicting no change", "least_change_taken_as_resolved": "26%"}, "refractive index": {"bar": "missed, with an error in a change of 4.1% among films, against a bar of 3.5% and 19% for predicting no change", "least_change_taken_as_resolved": "7%"}, "dielectric constant κ": {"bar": "missed, with an error in a change of 37% (45% among films), against a bar of 15% and 90% for predicting no change", "least_change_taken_as_resolved": "57%"}, "Tauc gap": {"bar": "missed, with an error in a change of 23%, against a bar of 9% and 39% for predicting no change", "least_change_taken_as_resolved": "26%"}, "mean bond length": {"bar": "missed, with an error in a change of 2.7% among films, against a bar of 2% and 22% for predicting no change", "least_change_taken_as_resolved": "4%"}, "mean coordination number": {"bar": "missed, with an error in a change of 13% (15% among films), against a bar of 10% and 69% for predicting no change", "least_change_taken_as_resolved": "17%"}}}, "atoms_in_the_cell": {"Al": 28, "La": 2, "O": 63, "Ti": 9}, "density_g_per_cm3": 3.438, "youngs_modulus_gpa": 110.011, "mean_coordination": 4.821, "mean_bond_length_angstrom": 1.872, "formation_energy_ev_per_atom": -3.242, "static_dielectric_constant": 11.138, "refractive_index": 1.833, "tauc_gap_ev": 4.591, "bulk_modulus_gpa": 92.007, "shear_modulus_gpa": 42.288, "electronic_dielectric_constant": 3.265, "hse06_gap_between_levels_at_gamma_ev": 4.255, "failures": [], "structure_from_the_learned_potential": {"cubic_cell_side_angstrom": 10.624, "positions_angstrom": {"Al": [[4.843, 0.458, 6.333], [0.029, 4.251, 0.822], [5.831, 8.98, 0.802], [9.967, 2.816, 6.128], [8.914, 7.651, 8.532], [8.204, 0.005, 7.968], [1.65, 7.264, 9.706], [9.699, 2.241, 3.326], [0.979, 0.744, 5.387], [2.99, 2.543, 3.67], [6.291, 10.34, 3.448], [2.06, 7.891, 1.756], [4.978, 0.758, 9.086], [2.793, 5.56, 8.125], [0.512, 4.866, 3.744], [9.918, 9.898, 10.221], [2.479, 10.021, 10.297], [6.643, 2.565, 7.523], [8.868, 10.196, 2.195], [1.274, 0.223, 2.041], [4.498, 1.272, 1.148], [4.891, 3.868, 9.813], [9.647, 8.915, 5.835], [4.27, 6.872, 0.315], [1.219, 8.612, 7.286], [8.064, 0.861, 5.163], [6.895, 5.298, 7.797], [10.063, 4.917, 8.789]], "La": [[8.358, 2.314, 10.49], [1.723, 2.423, 8.721]], "O": [[3.148, 8.525, 0.481], [3.284, 5.002, 6.483], [9.725, 0.214, 8.761], [3.999, 2.852, 2.204], [8.5, 10.138, 6.319], [3.117, 0.536, 9.113], [2.371, 7.322, 6.991], [10.127, 4.022, 7.324], [0.757, 9.63, 5.826], [3.432, 4.036, 8.818], [6.042, 4.253, 3.912], [7.937, 2.109, 3.693], [10.42, 3.349, 9.8], [1.044, 6.139, 4.788], [10.169, 3.612, 4.466], [10.129, 8.075, 7.337], [8.149, 2.111, 6.579], [4.626, 9.586, 3.293], [3.24, 8.033, 4.59], [3.314, 6.662, 9.426], [6.343, 4.141, 6.545], [1.564, 8.891, 8.974], [8.693, 0.141, 0.553], [1.721, 9.248, 2.82], [8.135, 6.493, 2.21], [9.407, 8.162, 10.121], [5.237, 7.522, 1.727], [8.471, 5.968, 8.245], [1.972, 1.04, 3.798], [4.576, 5.052, 0.49], [1.037, 5.834, 8.749], [5.66, 7.839, 10.032], [4.868, 2.196, 10.282], [1.044, 1.994, 6.579], [7.595, 8.854, 8.316], [8.093, 10.191, 3.824], [6.978, 3.409, 1.298], [1.836, 4.124, 0.621], [5.852, 6.683, 7.493], [5.216, 10.445, 0.074], [4.099, 2.722, 4.991], [3.265, 10.615, 5.722], [7.032, 9.324, 2.011], [0.021, 5.518, 2.201], [4.256, 5.855, 4.386], [5.766, 1.099, 2.428], [9.54, 8.548, 2.164], [9.115, 7.709, 4.74], [0.822, 10.31, 0.36], [9.93, 1.266, 4.991], [7.001, 1.107, 8.707], [3.024, 6.444, 2.059], [6.514, 3.929, 8.945], [6.156, 0.447, 5.15], [5.095, 9.867, 7.722], [0.884, 7.316, 0.644], [9.854, 3.004, 1.74], [5.01, 1.797, 7.467], [6.344, 7.814, 4.257], [2.064, 4.006, 3.358], [9.601, 5.48, 10.516], [10.279, 0.633, 2.609], [2.864, 0.587, 1.25]], "Ti": [[4.92, 4.292, 5.322], [2.646, 6.398, 5.415], [5.846, 8.284, 8.272], [4.804, 7.444, 3.519], [8.046, 7.885, 3.331], [9.633, 6.862, 1.172], [3.053, 9.77, 4.127], [6.451, 2.861, 2.831], [3.103, 4.556, 1.718]]}}, "structure_relaxed_by_dft": {"cubic_cell_side_angstrom": 10.608, "positions_angstrom": {"Al": [[4.769, 0.441, 6.33], [0.094, 4.233, 0.79], [5.814, 8.99, 0.804], [10.27, 2.9, 6.08], [8.873, 7.67, 8.47], [8.094, 0.167, 7.835], [1.567, 7.192, 9.651], [9.734, 2.25, 3.352], [1.132, 0.764, 5.491], [2.997, 2.561, 3.662], [6.248, 10.267, 3.462], [2.026, 7.882, 1.754], [4.966, 0.713, 9.12], [2.863, 5.622, 8.064], [0.578, 4.931, 3.696], [9.842, 9.894, 10.177], [2.419, 9.966, 10.301], [6.494, 2.517, 7.597], [8.846, 10.186, 2.21], [1.235, 0.247, 2.048], [4.461, 1.286, 1.177], [4.972, 3.905, 9.88], [9.668, 8.858, 5.795], [4.271, 6.928, 0.272], [1.235, 8.572, 7.267], [8.054, 0.811, 5.186], [6.924, 5.246, 7.766], [10.045, 4.868, 8.726]], "La": [[8.468, 2.282, 10.378], [2.059, 2.46, 8.842]], "O": [[3.143, 8.531, 0.526], [3.26, 4.974, 6.426], [9.578, 0.269, 8.759], [4.0, 2.868, 2.199], [8.513, 10.032, 6.278], [3.106, 0.427, 9.094], [2.432, 7.302, 6.992], [9.704, 3.906, 7.318], [0.774, 9.622, 5.84], [3.606, 4.169, 8.785], [6.042, 4.237, 3.859], [7.976, 2.127, 3.758], [10.573, 3.335, 9.739], [1.064, 6.216, 4.748], [10.285, 3.648, 4.437], [10.139, 8.011, 7.295], [7.835, 1.737, 6.739], [4.549, 9.59, 3.193], [3.282, 8.063, 4.623], [3.257, 6.687, 9.437], [6.335, 4.064, 6.546], [1.511, 8.842, 8.97], [8.676, 0.158, 0.585], [1.692, 9.243, 2.827], [8.093, 6.476, 2.15], [9.37, 8.149, 10.074], [5.229, 7.515, 1.715], [8.456, 5.984, 8.237], [1.959, 1.079, 3.78], [4.621, 5.118, 0.529], [1.042, 5.764, 8.639], [5.638, 7.883, 10.0], [4.667, 2.226, 10.258], [1.243, 2.139, 6.593], [7.546, 8.853, 8.255], [8.07, 10.191, 3.817], [6.962, 3.283, 1.23], [1.912, 4.177, 0.623], [5.821, 6.603, 7.506], [5.163, 10.464, 0.148], [4.12, 2.712, 4.979], [3.147, 0.059, 5.711], [7.025, 9.306, 2.002], [0.005, 5.508, 2.167], [4.313, 5.876, 4.394], [5.739, 1.097, 2.475], [9.51, 8.521, 2.134], [9.117, 7.664, 4.681], [0.763, 10.255, 0.38], [9.983, 1.339, 5.135], [6.833, 1.059, 8.864], [2.991, 6.465, 2.157], [6.539, 3.893, 8.954], [6.065, 0.351, 5.136], [5.047, 9.82, 7.678], [0.874, 7.278, 0.626], [9.925, 2.968, 1.726], [4.874, 1.762, 7.499], [6.32, 7.941, 4.218], [2.129, 4.068, 3.376], [9.61, 5.421, 10.462], [10.246, 0.618, 2.685], [2.795, 0.634, 1.227]], "Ti": [[4.95, 4.275, 5.296], [2.683, 6.399, 5.384], [5.834, 8.256, 8.213], [4.79, 7.457, 3.496], [8.031, 7.864, 3.292], [9.594, 6.836, 1.121], [3.021, 9.77, 4.094], [6.497, 2.816, 2.822], [3.169, 4.607, 1.745]]}}, "run_times": ["melt and quench on the learned potential PET-MAD-S 1.6 (with VASP's single points, to correct its pressure), 6 runs (99 to 102 atoms): 8,140 to 8,515 s each on 4 vCPUs (AMD EPYC).", "r²SCAN+rVV10 relaxation in VASP, 6 runs (99 to 102 atoms): 578 to 3,142 s each on 16 vCPUs (AMD EPYC).", "r²SCAN response to a field in VASP, 4 runs (99 to 102 atoms): 1,748 to 2,635 s each on 16 vCPUs (AMD EPYC).", "r²SCAN+rVV10 force constants in VASP, 4 runs (99 to 102 atoms): 700 to 1,117 s each on 16 vCPUs (AMD EPYC).", "r²SCAN+rVV10 elastic constants in VASP, 6 runs (99 to 102 atoms): 1,018 to 1,874 s each on 16 vCPUs (AMD EPYC).", "HSE06 levels in VASP, 4 runs (99 to 102 atoms): 130 to 306 s each on 16 vCPUs (AMD EPYC, Intel Xeon).", "r²SCAN optical spectrum in VASP, 4 runs (99 to 102 atoms): 701 to 846 s each on 16 vCPUs (AMD EPYC)."]}